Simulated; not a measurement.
{"formula": "CsCuAmS3", "space_group": "Cmcm", "property": "relaxed structure and formation energy", "method": {"name": "r²SCAN+rVV10", "program": "dft", "known_error": "On compounds of Pa to Cm in our tests, with or without rVV10, it missed over 50 measured formation enthalpies by 0.07 to 0.08 eV per atom and 147 volumes by 2.2% on average."}, "notes": ["DFT took every step of the relaxation. No distortion of lower symmetry was looked for, except any that an order of spins or orbitals brings, so the crystal may be unstable against one.", "The values with spin–orbit coupling rest on a further run, with no atom moved and the spins started along c. All the others leave it out. With Pa to Cm we haven't tested the coupling's effect on the formation energy against measurement, and it can differ much between functionals and between programs.", "The hull is built from a list of measured and predicted phases of these elements, in the same method. Most of those were relaxed by a learned potential and then loosely by DFT, which in a few left the potential's cell as it was.", "In our tests the cohesive energies of 22 transition metals missed by 0.4 eV per atom on average, and a compound carries its elements' errors in proportion.", "In our tests the cohesive energies of Th to Cm missed by up to 1 eV per atom.", "The density takes Am's mass number as 243.", "The states at the Fermi level are averaged over about 0.1 eV.", "A label such as S1 counts that element's sites, in the structure's order.", "Our list of phases has no other structure of this formula, so none was compared.", "Nearly all the compounds of Am from which the hull is built are copies of like elements' compounds, so a missing competing phase is likelier than usual.", "A partly filled 5f shell has several states in r²SCAN, and a calculation can end in one that is up to 0.1 eV per atom above the lowest, with another gap and another ranking of the magnetic orders. In our tests against measurement, r²SCAN bound trivalent americium too weakly, by about 0.8 eV for each Am atom, and tetravalent by 0.4. So it can make americium divalent where it really isn't.", "The moments on americium are the spins alone, without the orbital moment. In trivalent americium, the usual kind, the orbital moment cancels the spin, so americium may really have no moment.", "Americium has no stable isotope, so this crystal is radioactive.", "r²SCAN puts the filled 5f levels of americium too high and the empty ones too low, which can close a gap, and then makes its magnetic order unreliable.", "r²SCAN+rVV10 can give a metal moments that are too large, or that the real one lacks, and can choose the wrong order."], "caution": "Some of these results are doubtful; see the notes after them.", "values": {"formation_energy_eV_per_atom": -1.406, "energy_above_hull_meV_per_atom": 0, "cohesive_energy_eV_per_atom": 4.2, "band_gap_eV": 0.0, "states_at_fermi_level_per_eV_per_atom": 0.41, "unenhanced_sommerfeld_coefficient_mJ_per_K2_per_mol_of_atoms": 0.96, "density_g_per_cm3": 5.72, "volume_Å3_per_atom": 25.93, "magnetic_order": "ferromagnetic", "kind_of_order_is_decided_in_this_method": false, "net_moment_μB_per_formula_unit": 5.0, "formation_energy_with_spin_orbit_eV_per_atom": -1.44, "band_gap_with_spin_orbit_eV": 0.0, "states_at_fermi_level_with_spin_orbit_per_eV_per_atom": 0.44, "dimensions_of_bonding": 3, "is_polar": false, "nearest_neighbours_Å": {"Cu–S": 2.27, "Am–S": 2.69, "Cs–S": 3.48}, "neighbours": {"Cs": "8 S (2 at 3.48, 4 at 3.56 and 2 at 3.71 Å)", "Cu": "4 S (2 at 2.27 and 2 at 2.39 Å) [CuS₄ tetrahedron, angles 106 to 119°]", "Am": "6 S (2 at 2.69 and 4 at 2.72 Å) [AmS₆ octahedron, angles 86 to 94°]", "S1": "2 Cu at 2.39 Å (113° apart), 2 Am at 2.69 Å and 2 Cs at 3.48 Å", "S2": "1 Cu at 2.27 Å, 2 Am at 2.72 Å and 3 Cs (2 at 3.56 and 1 at 3.71 Å)"}, "shortest_distances_of_other_pairs_Å": {"Cu–Am": 3.32, "Cs–Cu": 3.91, "Cs–Cs": 3.98, "Cu–Cu": 3.98, "Am–Am": 3.98}, "lowest_mixture_of_other_formulas": [{"formula": "CsCuAm2S4", "space_group": "Cmcm", "share_of_atoms": 0.667, "formation_energy_eV_per_atom": -1.682, "structure_is_by_analogy": true}, {"formula": "CsCu3S3", "space_group": "Pm-3n", "share_of_atoms": 0.194, "formation_energy_eV_per_atom": -0.623, "structure_is_from": "Alexandria"}, {"formula": "Cs2S3", "space_group": "Cmc2_1", "share_of_atoms": 0.139, "formation_energy_eV_per_atom": -1.021, "structure_is_from": "the Materials Project"}], "energy_above_that_mixture_meV_per_atom": -21}, "structure": {"cell": {"a": 3.98, "b": 15.099, "c": 10.357}, "sites": [["Cs", "4c", 0, 0.2623, 0.25], ["Cu", "4c", 0, 0.5397, 0.25], ["Am", "4a", 0, 0, 0], ["S", "4c", 0, 0.9517, 0.25], ["S", "8f", 0, 0.3844, 0.5611]], "relaxed_in": "r²SCAN+rVV10", "before_relaxation": {"source": "a guess, made by putting other elements into another crystal's structure, with its cell estimated from like compounds, by learned potentials and a fit to DFT's volumes", "space_group": "Cmcm", "cell": {"a": 4.052, "b": 15.331, "c": 10.68}, "sites": [["Cs", "4c", 0, 0.2594, 0.25], ["Cu", "4c", 0, 0.5344, 0.25], ["Am", "4a", 0, 0, 0], ["S", "4c", 0, 0.9541, 0.25], ["S", "8f", 0, 0.3858, 0.5703]]}}, "notes_on_the_results": {"notes": ["Another state ties with parallel spins, which are shown by convention.", "Through its 4 S, Cu shares edges with 4 Am, and corners with 2 Cu (Cu–S–Cu 113°). Through its 6 S, Am shares edges with 4 Cu and 2 Am, and corners with 2 Am (Am–S–Am 149°). That count leaves out Cs.", "The formation energy is relative to bcc Cs, fcc Cu, double hcp Am (antiferromagnetic in r²SCAN+rVV10, unlike the real metal) and orthorhombic S₈.", "The relaxed crystal is itself among the listed phases, one built by analogy with a form of CsCeCuS₃.", "The magnetic order is undecided, since the lowest states are too close to rank with confidence."]}, "run_times": {"relaxation_and_ground_state": ["r²SCAN+rVV10 single point (12 atoms, 48 k-points, spin-polarised): 2.0 min on 4 vCPUs (Intel Xeon).", "r²SCAN+rVV10 single point, 16 runs (spin-polarised): from 36 s (12 atoms, 192 k-points, light settings) to 4.8 min (12 atoms, 144 k-points, light settings) on 16 vCPUs (Intel Xeon), summing to 31 min.", "r²SCAN+rVV10 relaxation (12 atoms, 120 k-points, spin-polarised, 9 steps): 4.9 min on 16 vCPUs (Intel Xeon).", "r²SCAN+rVV10 single point with band energies, 2 runs (12 atoms, 320 k-points, spin-polarised): 69 s (bands at 160 k-points) and 97 s (bands at 15 k-points) on 16 vCPUs.", "r²SCAN+rVV10 single point with density of states (12 atoms, 81 k-points, 648-point k-mesh for the density of states, spin-polarised): 68 s on 16 vCPUs (Intel Xeon).", "r²SCAN+rVV10+SOC single point with density of states (12 atoms, 81 k-points, 648-point k-mesh for the density of states): 11 min on 16 vCPUs (Intel Xeon).", "Together these used 14 vCPU-hours."]}}